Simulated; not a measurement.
{"formula": "C12H8Cl2FeN4", "space_group": "P2_1/c", "property": "surface energy and band edges", "of": {"face": "(0 0 1)", "termination": "half a plane of H, with half a plane of H at 0.94 Å, C at 1.06 Å, CH at 1.56 Å, C at 1.91 Å, Cl at 2.03 Å, N at 2.24 Å, H at 2.52 Å, N at 2.90 Å, C at 3.06 Å, C at 3.27 Å, FeC2 at 3.65 Å, C at 4.02 Å, C at 4.24 Å, N at 4.40 Å, H at 4.78 Å, N at 5.05 Å, Cl at 5.27 Å, C at 5.39 Å, CH at 5.74 Å, C at 6.23 Å, 2 H at 6.39 Å, 2 H at 7.32 Å and C at 7.48 Å beneath it as cut"}, "method": {"name": "r²SCAN+rVV10 on a slab, with HSE06 for the band edges that are marked so", "program": "dft", "known_error": "Magnets with a gap are untested, and on ten faces of other crystals ionisation energies were on average 0.8 eV too low in r²SCAN and 0.4 eV off in HSE06, and up to 1.7 and 1.1 too low."}, "notes": ["The slab was started in the crystal's magnetic order, and no other was tried at the face.", "Layers, chains or molecules can stay where the learned potential left them, with forces under the limit, so the outer atoms' moves are unsure.", "The moments are sizes, for each element's outermost atoms, however deep those lie. Each is within a sphere whose radius is about 0.4 of its atom's shortest bond, so a change in that bond at the face changes the value by that alone.", "The cut isn't flat, but goes round some atoms.", "The cut breaks no bond between nearest neighbours.", "The slab's atoms weren't shaken in DFT, so any distortion that orders the orbitals at the face may have been missed. In our tests with a U on six faces whose ions have a choice of orbitals, shaking lowered two surface energies, by 12 and 23%.", "The slab is bare and stoichiometric. A learned potential (PET-OMat) chose its cut and starting positions, from which r²SCAN+rVV10 relaxed it, with its middle held. A reconstruction may have been missed.", "The remaining notes are on the crystal's structure and ground state.", "Without a U, the gap in r²SCAN+rVV10 of a compound with moments on an open d shell can be several times too narrow.", "r²SCAN+rVV10 can choose the wrong magnetic order, or give one to a crystal that really has none."], "values": {"surface_energy_J_per_m2": 0.12, "ionisation_energy_eV": 4.09, "electron_affinity_eV": 3.12, "ionisation_energy_hse06_eV": 5.08, "electron_affinity_hse06_eV": 2.78, "gap_at_face_eV": 0.97, "tensile_surface_stress_averaged_over_directions_N_per_m": 0.0, "outer_atoms_move_out_from_slab_middle_A": {"H": -0.04}, "moment_within_spheres_of_topmost_atoms_μB": {"Fe": 3.48}, "their_moment_within_spheres_in_the_crystal_μB": {"Fe": 3.47}}, "structure": {"cell": {"a": 3.539, "b": 13.544, "c": 13.088, "beta": 101.47}, "sites": [["Fe", "2a", 0, 0, 0], ["C", "4e", 0.0255, 0.161, 0.3641], ["C", "4e", 0.0917, 0.2225, 0.0061], ["C", "4e", 0.1283, 0.1814, 0.4709], ["C", "4e", 0.1086, 0.7391, 0.2014], ["C", "4e", 0.1289, 0.6669, 0.6611], ["C", "4e", 0.2807, 0.1085, 0.5459], ["N", "4e", 0.0291, 0.6476, 0.5583], ["N", "4e", 0.4154, 0.0525, 0.6095], ["H", "4e", 0.0504, 0.0871, 0.3348], ["H", "4e", 0.17, 0.2048, 0.0883], ["H", "4e", 0.1983, 0.7268, 0.2844], ["H", "4e", 0.2274, 0.6046, 0.7112], ["Cl", "4e", 0.3976, 0.5428, 0.3737]], "relaxed_in": "r²SCAN+rVV10", "starting_structure": "a measured one from the Crystallography Open Database", "slab": {"atoms": 216, "thickness_A": 25.7, "surface_cell": {"a": 7.08, "b": 13.54, "gamma": 90.0}}}, "ground_state": {"method": "r²SCAN+rVV10", "program": "dft", "energy_above_hull_meV_per_atom": 283, "magnetic_order": "antiferromagnetic"}, "notes_on_the_results": {"notes": ["The remaining notes are on the crystal's structure and ground state.", "Its volume ends 6% smaller than in the measured structure from which it began. The calculation leaves out thermal and zero-point expansion.", "An atom of Fe has a shortest bond of 2.14 Å, against 2.28 in the starting structure."]}, "run_times": {"this_property": ["The learned potential PET-OMat, first guess at the structure, which DFT may not use (108 atoms): 30 s on 4 vCPUs (AMD EPYC).", "The learned potential PET-OMat, screening and relaxations of candidate slabs, 4 runs: from 11 s (at most 96 atoms) to 9.8 min (at most 200 atoms, 1 face) on 16 vCPUs (AMD EPYC), summing to 20 min.", "r²SCAN+rVV10 relaxation in a fixed cell, 4 runs (8 k-points, spin-polarised, cell with vacuum): from 4.3 min (108 atoms, 10 steps) to 13 min (216 atoms, 13 steps) on 16 vCPUs (AMD EPYC), summing to 34 min.", "r²SCAN+rVV10 single point, 9 runs (spin-polarised): from 47 s (108 atoms, 6 k-points, cell with vacuum) to 9.2 min (216 atoms, 12 k-points, cell with vacuum) on 16 vCPUs (AMD EPYC), summing to 29 min.", "r²SCAN+rVV10 single point with band energies, 4 runs (spin-polarised): from 27 s (108 atoms, 6 k-points, bands at 1 k-point) to 9.6 min (216 atoms, 12 k-points, bands at 17 k-points, cell with vacuum) on 16 vCPUs (AMD EPYC), summing to 19 min.", "HSE06 single point with band energies (108 atoms, 4 k-points, bands at 2 k-points, spin-polarised): 3.2 min on 32 vCPUs (AMD EPYC).", "HSE06 single point, 2 runs (108 atoms, 6 k-points, spin-polarised, cell with vacuum): 10 to 13 min each on 16 vCPUs (AMD EPYC).", "Together these used 35 vCPU-hours.", "These runs were for 2 cuts of its faces together."]}}